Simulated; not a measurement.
{"formula": "Dy3S2Cl5", "space_group": "Pnma", "property": "refractive index and optical absorption", "method": {"name": "r²SCAN by independent particles, moved to HSE06's gap, without excitons, local fields, phonons or spin–orbit coupling", "program": "our DFT code", "known_error": "We have no test with 4f electrons held in the core, and in our tests on 54 other crystals with direct gaps over 1.2 eV, it missed the refractive index measured below the gap by 3% on average."}, "notes": ["The 4f electrons of Dy are held in the core, so every transition from or to them is missing, and the real crystal can absorb light below these onsets.", "The remaining notes are on the crystal's structure and ground state.", "Dy is calculated as trivalent, with its 4f electrons held in the core, so their moment and levels are left out. Its PAW file is pslibrary's, regenerated with an added f projector that was set by agreement with VASP.", "The gap in r²SCAN is usually too narrow, but the 4f levels that are left out, above all Pr's and Tb's, can really lie inside a wide gap, and make the real one narrower still."], "structure": {"cell": {"a": 6.793, "b": 21.653, "c": 6.339}, "sites": [["Dy", "4c", 0.0395, 0.25, 0.0506], ["Dy", "8d", 0.1221, 0.0975, 0.4507], ["S", "8d", 0.1693, 0.6721, 0.6899], ["Cl", "4c", 0.1857, 0.25, 0.6549], ["Cl", "8d", 0.0371, 0.6166, 0.1643], ["Cl", "8d", 0.1695, 0.5196, 0.6748]], "relaxed_in": "r²SCAN", "starting_structure": "a calculated one from the Materials Project"}, "values": {"refractive_index_at_long_wavelengths": 2.1, "electronic_permittivity": 4.4, "refractive_index_at_589_nm": 2.16, "refractive_index_at_589_nm_by_polarisation": {"along a": 2.21, "along b": 2.16, "along c": 2.11}, "birefringence_at_long_wavelengths": 0.084, "birefringence_at_589_nm": 0.1, "abbe_number": 24, "onset_of_direct_absorption_at_1_per_μm_eV": 4.4, "onset_above_band_gap_eV": 0.09, "onset_of_direct_absorption_at_10_per_μm_eV": 4.49, "direct_absorption_at_589_nm_per_μm": 0, "efficiency_of_an_ideal_solar_cell_0.5_μm_thick_by_direct_absorption_percent": 0.0}, "ground_state": {"method": "r²SCAN", "program": "our DFT code", "energy_above_hull_meV_per_atom": 6, "magnetic_order_without_4f_moments": "none"}, "notes_on_the_results": {"notes": ["Every transition is moved up by 0.63 eV, which makes the least direct gap 4.39 eV, as in HSE06. The band gap in HSE06 is 4.31 eV, and without phonons nothing is absorbed between the two.", "The transition across r²SCAN's least direct gap, at Γ, is allowed: its Kane energy 2|p|²/m is 1.16 eV, as a mean over polarisations (3.5 along a, 0.00 along b and 0.00 along c). That is summed over the 2 transitions within about 0.03 eV of the lowest.", "Some polarisation reaches 1 per μm at 4.39 eV, and at 4.75 eV all of them do, a spread of 0.36 eV. By axis, it is first reached at 4.39 eV along a, 4.43 eV along b and 4.75 eV along c.", "Up to 11 eV, the mean ε₂, smoothed by 0.1 eV, has a peak of 6.7 at 7.5 eV.", "The onsets share the error of HSE06's gap. In our tests on crystals other than halides to which it gave 4 to 6 eV, HSE06 missed 14 measured band gaps by 0.4 eV on average, nearly always too narrow, and 28 edges of absorption by as much, either way."]}, "run_times": {"this_property": ["Our DFT code, HSE06 single point with band energies (40 atoms, 9 k-points, bands at 8 k-points): 8.6 min on 32 vCPUs (AMD EPYC).", "Our DFT code, r²SCAN single point with independent-particle optics (40 atoms, 18 k-points, 392 bands, k·p interpolation between the k-points): 6.4 min on 4 vCPUs (AMD EPYC).", "Our DFT code, r²SCAN single point with independent-particle optics (40 atoms, 18 k-points, 1 k-point for the optics, 147 empty bands): 33 s on 16 vCPUs (AMD EPYC).", "Together these used 5.2 vCPU-hours."]}}